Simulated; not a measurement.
{"film": "amorphous In–Ga–Zn oxide (In:Ga:Zn = 3:1:2)", "defect": "one added H", "method": "Plane-wave PAW DFT in VASP 6.6.1, with the potentials In_d, Ga_d_GW, Zn, O and H, at 450 eV, in a periodic amorphous cell of about 72 metal atoms, made self-consistent at the one k-point (¼, ¼, ¼). Each run begins with a rough one in PBEsol, which in a charged cell gives a BRMIX warning, as it starts from neutral atoms. Every run is a single point at a structure that r²SCAN relaxed in our DFT code, in a cell that a learned potential had quenched. A defect's structure is a minimum from a search about one site. It needn't be the lowest there, nor its charge the stable one. The cell has one defect for about 100 O, and a uniform background cancels any charge. Its O are matched to the perfect film's by the least movement, which also names any vacant site, and a distance from the defect is from the nearest of that site and its H. r²SCAN and LAK are meta-GGAs, and HSE06 is a screened hybrid. A shift is a core electron's binding energy, as XPS sees it, less its element's mean in the perfect cell. An initial-state shift has no hole, and is that of the depth of r²SCAN's 1s level, for the metals too. A shift with the hole comes from the cost in total energy of taking an electron from one atom's O 1s, In 3d, Ga 2p or Zn 2p shell and out of the cell, while the valence electrons relax, without spin, and the atoms and the other core electrons are held. That cost less the 1s level's depth is set against its mean over eight O, or two atoms of that metal, drawn at random from the perfect cell, and the difference is added to the initial-state shift. A defect's cell is aligned with the perfect one on the levels of the half of the atoms that lie furthest from the defect. The atoms described are any hydroxyl's O, the nearest metal to any H on metal and, where electrons are trapped, the nearby metal or pair of metals whose spheres gain most s electrons in r²SCAN. Beside an H, those must also match the metals that hold the electrons in our DFT code. If that leaves no O or no metal, the most changed one is added, which is that within 4 Å whose 1s level the defect moves most, up or down. In, Ga and Zn count as bonded to O within 2.65, 2.35 and 2.5 Å, and to H within 2.45, 2.2 and 2.25, and H to O within 1.3.", "film's_making": "The film is modelled by 7 cubic, periodic and stoichiometric cells of 168 atoms, with no surface and no hydrogen of their own. A learned potential cooled each from a melt, at 10 K/ps from 1,900 to 700 K, at no pressure. 1 more of this film's cells was dropped for beginning to crystallise. r²SCAN relaxed the cells to zero pressure, though a cube keeps a shear stress of about 1 GPa, and aged them: it put a vacancy (neutral, and +2) or a proton at each O, or a hydride beside each metal atom, relaxed, undid that and relaxed again, and kept any form that was over 0.04 eV lower with no O–O or metal–metal bond. A wider search can still find lower ones. A sputtered or ALD film isn't made so, and its structure may differ.", "known_errors": "An initial-state shift can have the wrong sign beside a defect: in our first 450 or so defects, r²SCAN's hole added 0.4 to 1.0 eV at a hydroxyl, and took 0.3 to 1.0 eV from a metal with trapped electrons, 0.2 ± 0.1 from a hydride's metal and 0.1 ± 0.2 from an O beside a vacancy. Beside a charged defect that was alone, with no free carriers, the shifts would be roughly 0.2 eV higher for each positive charge and lower for each negative one, which can be 100% of them, and that isn't added. The few drawn atoms leave the zero of the shifts with a hole unsure by about 0.04 eV, or 8% of a shift of 0.5 eV. In five defects' cells, a cutoff of 600 eV or four k-points moved r²SCAN's shifts by at most 0.01 eV, or 2% of their mean size. Between gases, such shifts were within about 5% of those of PySCF with all electrons, though each metal had only two or three gases. No larger cell was tried, and no second code has repeated a film.", "lab_check": "Against hydroxyls' measured O 1s shifts in eight crystalline hydroxides and oxyhydroxides, r²SCAN's were 14% (0.16 eV) off on average, mostly too small, which passes our bar of 25%. LAK's and HSE06's were 12% off. In amorphous InGaZnO₄, ZnGa₂O₄ and ZnAl₂O₄, seven separations of O 1s from a metal's line, less the same in that metal's own oxide, were 92% (0.23 eV) off in r²SCAN, which misses that bar, though the sources themselves scatter by 0.1 to 0.3 eV. The shifts of metal–metal bonds in GaSe and InSe had the right sign and were 33% too small, but are too few for a test. No shift at a vacancy or a hydride was checked.", "series": "XPS shifts: added H atoms in amorphous In–Ga–Zn oxide (In:Ga:Zn = 3:1:2)", "cell": {"name": "cell 6, site 148", "atoms_with_no_defect": "In36 Ga12 Zn24 O96", "side_Å": 12.86, "film's_density_g/cm³": 6.19}, "charge": "−1", "hydrogen_is": "H on metal", "atoms_within_4_Å_of_the_defect_or_described_below,_by_their_numbers_in_this_cell,_xyz_in_Å": "H 168: 0.00 0.00 0.00; Ga 37: 1.71 -0.23 -0.13; In 11: -0.77 0.53 -1.68; O 143: 1.38 0.28 1.79; In 25: -0.59 1.20 1.93; O 141: 1.20 -0.29 -2.02; O 75: -1.36 1.99 -0.21; O 148: -1.07 -2.27 -0.01; O 100: 2.03 -2.02 0.48; O 108: -2.36 -0.16 1.93; O 83: -2.63 -0.36 -1.72; Zn 71: -1.74 -2.02 1.75; O 162: 3.21 0.89 -0.18; O 95: 0.52 3.07 1.39; O 132: 1.24 2.95 -1.41; Ga 46: -0.19 3.48 -0.44; Zn 58: -2.59 -2.24 -1.17; In 12: 1.78 -1.56 2.74; In 10: 0.47 -3.59 0.00; Ga 40: 1.14 -1.79 -3.06; O 159: -0.29 -2.11 3.23; O 98: -0.60 1.66 -3.52", "about_this_form": ["This form came from a search for H on metal, which usually isn't the lowest at this charge: in r²SCAN a hydroxyl beside a metal–metal bond is often lower."], "atoms": [{"line": "O 1s of atom 141", "is": "the most changed O within 4 Å", "neighbours_(and_how_many_O_each_metal_has)": "Ga at 1.83 Å (4 O), Ga at 1.96 Å (4 O), In at 2.16 Å (4 O)", "from_the_defect_Å": 2.37, "in_the_perfect_film": "Ga at 1.84 Å (4 O), Ga at 1.87 Å (4 O), In at 2.12 Å (5 O)", "moved_from_there_Å": 0.3, "initial-state_shift_in_r²SCAN_eV": 0.22, "of_which_the_change_from_the_perfect_film_eV": -0.52, "shift_with_the_hole_eV": {"r²SCAN": 0.31, "LAK": 0.33, "HSE06": 0.32}}, {"line": "Ga 2p of atom 37", "is": "the nearest metal to an H on metal", "neighbours": "O at 1.87, 1.92, 1.96 and 2.02 Å; H at 1.73 Å; nearest metal In at 3.03 Å", "from_the_defect_Å": 1.73, "in_the_perfect_film": "O at 1.84, 1.85, 1.87 and 1.88 Å; nearest metal In at 3.10 Å", "moved_from_there_Å": 0.2, "initial-state_shift_in_r²SCAN_eV": 0.28, "of_which_the_change_from_the_perfect_film_eV": 0.0, "shift_with_the_hole_eV": {"r²SCAN": 0.11, "LAK": 0.11, "HSE06": 0.13}}], "other_atoms_within_4_Å": {"columns": "the atom (and its neighbours), its distance from the defect in Å, its initial-state shift in r²SCAN, and the change in that from the perfect film, in eV", "rows": ["In 11 (4 O and 1 H, was 5 O) 1.92 0.49 0.09", "O 143 (In3Ga, was In2Ga) 2.28 -0.17 -0.27", "In 25 (6 O and 1 H, was 6 O) 2.35 0.11 0.35", "O 75 (In3Ga) 2.42 -0.15 -0.11", "O 148 (InZn2) 2.51 -0.46 -0.32", "O 100 (In3Ga) 2.91 0.40 0.00", "O 108 (InGaZn2) 3.05 0.47 0.08", "O 83 (InGaZn, was InGaZn2) 3.16 0.14 0.00", "Zn 71 (4 O) 3.19 0.00 -0.02", "O 162 (InGaZn) 3.33 -0.08 -0.29", "O 95 (In3Ga) 3.41 -0.35 0.03", "O 132 (GaZn2) 3.49 -0.16 0.10", "Ga 46 (5 O) 3.51 -0.27 0.03", "Zn 58 (4 O) 3.62 -0.56 -0.17", "In 12 (6 O) 3.62 0.05 -0.17", "In 10 (6 O) 3.62 -0.31 -0.22", "Ga 40 (4 O) 3.73 0.07 -0.34", "O 159 (InGaZn2) 3.87 0.51 0.07", "O 98 (InGaZn2) 3.94 0.72 -0.03"]}, "initial-state_shifts_in_r²SCAN_of_the_cell's_96_O": {"mean_change_from_the_perfect_film_of_the_12_within_4_Å_eV": -0.1, "greatest_eV": {"here": 0.94, "at_the_same_sites_in_the_perfect_film": 1.0}, "number_over_+0.8_eV": {"here": 2, "at_the_same_sites_in_the_perfect_film": 3}}, "rough_addition_to_the_shifts_beside_the_defect_if_it_were_alone,_with_no_background_or_free_carriers,_as_a_point_charge_in_the_film's_calculated_static_permittivity_eV": -0.19, "mean_seconds_for_one_hole_on_16_vCPUs,_with_the_last_two_starting_from_r²SCAN's_orbitals": {"the start in PBEsol": 263, "r²SCAN": 442, "LAK": 553, "HSE06": 3255}, "run_times": ["r²SCAN ground state, with core levels and field gradients, in VASP, 2 runs (168 to 169 atoms): 493 to 914 s each on 16 vCPUs (AMD EPYC, Intel Xeon).", "single points with a core hole in r²SCAN, then LAK, then HSE06, in VASP, 2 runs (169 atoms): 3,775 to 5,253 s each on 16 vCPUs (AMD EPYC, Intel Xeon).", "LAK ground state, with core levels and field gradients, in VASP (169 atoms): 1,381 s on 16 vCPUs (AMD EPYC).", "HSE06 ground state, with core levels and field gradients, in VASP (169 atoms): 2,717 s on 16 vCPUs (AMD EPYC)."]}